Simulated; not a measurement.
{"what": "The passage of one Pd atom through monolayer 1H-TaS₂ with no defect.", "series": ["Metals through monolayer 1H-TaS₂ with no defect (the metal changes)", "Pd through openings in monolayer 1H-TaS₂ (the opening changes)", "Pd through sheets with no defect (the sheet changes)"], "method": "Plane-wave PAW DFT in our DFT code, with a smooth cutoff about 390 eV, Gaussian smearing of 0.1 eV, a dipole correction and a search for lower electronic states at each minimum and top. Structures, and every value that names no other method, are from rev-vdW-DF2 on a shifted 2×2 k-mesh, at its own lattice constant. The values of r²SCAN+rVV10, RPBE are single points at those structures, and not their own minima or saddles. RPBE has no dispersion. In our tests r²SCAN+rVV10 made cells of this sheet magnetic with no guest, which is probably false and makes that method's values noisy. Each value under energies includes the change that rev-vdW-DF2 gave on a shifted 4×4 k-mesh. The periodic cell is neutral, with one guest, and the sheet free-standing, with no substrate, metal film or field. Energies are static, with no zero-point or thermal terms, and with collinear spin and no spin–orbit coupling.", "search": "The learned potential PET-MAD-S 1.6 proposed the structures: it dropped the atom on up to ten spots of each face (or of one, where they're alike) and put it at 16 random places in the sheet, all within 2.5 Å of the cell's middle, and relaxed 14 ways through, of which 3 had their minima relaxed in DFT. The minima and tops given here were then relaxed in rev-vdW-DF2, with every atom free and the cell fixed, the tops by a climbing elastic band. The atom was also dropped on any of the usual sites that those lacked in rev-vdW-DF2 itself. The path is the lowest over all those hops, which may be joined through copies by symmetry. Hops that looked far lower than the highest weren't climbed. No path was tried on which the atom stays behind in place of one of the sheet's, so a lower route may exist.", "lab_check": "The barriers are unchecked, as we found no measured one for a metal's passage through a known opening. Against related measurements, mostly on supported sheets or bulk crystals, r²SCAN+rVV10 missed two of our marks. Taking a top under the free atom's energy plus 0.3 eV as passable, it gave 4 of 5 reported outcomes (3 of them inferred with DFT's help), but not the only one that was blocked, Au at bilayer silica. For K on graphene it gave a binding 46% (0.46 eV) stronger, and a height just over 7% lower, than those on graphite, against marks of 25% and 7%. It met our marks on 6 bond lengths in graphene's holes (1.2% off on average; 4 are EXAFS fits of N-doped carbon powders) and on adatoms' sites and magnetism (5 of 6 right, but not Co's site).", "known_errors": "The search can miss a lower path or minimum. A second one, with other random starts and twice the effort, moved 5 of 58 random cases' barriers by over 0.1 eV: one down by 0.4 eV (53%), and four up by 8 to 14%. Another learned potential led DFT to a barrier over 0.1 eV lower in 2 of 27 (by 4 to 5%), and to such a deeper minimum in 1 of 28 (by 7% of its binding). Cells about twice as large moved 10 barriers by 0.05 eV on average (1.5% of their mean, but 45% of the smallest), and their binding energies by up to 7%, though the cases that depend most on the k-mesh weren't among them. In 4 cases VASP, on the same structures, differed by up to 0.02 eV in the barrier (at most 8%) and up to 0.13 eV in the binding energy (29% of that one).", "definitions": "A minimum counts if the guest has pulled none of the sheet's atoms from its place, or else only where no other was found. A landing is the lowest such one that an atom dropped from that side relaxed into, which can lie within the sheet, or at which the proposed paths stopped at over 2.1 Å from the middle on that side, if the way from there has the same top. A barrier is the path's top over that landing, so it leaves out the energy to get away again afterwards. The binding energy is the free atom's and the empty sheet's, less that of the deepest minimum that counts, which needn't lie on the path. A height is over the sheet's middle plane, as that lies about the atom. The solid metal is fcc Pd.", "empty_sheet": {"cell": "Ta16S32", "unstrained_lattice_constant_A": 3.325, "faces_are_alike": true, "widest_straight_channel_radius_to_the_nuclei_A": 1.92, "cell_moment_muB": {"rev-vdW-DF2": 0.0, "r²SCAN+rVV10": 0.02, "RPBE": 0.05}, "work_function_of_the_upper_face_eV": 6.12}, "free_atom_moment_muB": {"rev-vdW-DF2": 0.0, "r²SCAN+rVV10": 0.0, "RPBE": 0.0}, "energies": {"barrier_from_above_eV": {"rev-vdW-DF2": 3.2, "r²SCAN+rVV10": 3.47, "RPBE": 3.43}, "binding_energy_eV": {"rev-vdW-DF2": 3.13, "r²SCAN+rVV10": 3.15, "RPBE": 2.3}, "top_over_the_free_atom_eV": {"rev-vdW-DF2": 0.07, "r²SCAN+rVV10": 0.33, "RPBE": 1.13}, "deepest_minimum_over_the_solid_metal_eV": {"rev-vdW-DF2": 0.89}, "top_over_the_solid_metal_eV": {"rev-vdW-DF2": 4.09}}, "agreement": {"barrier_from_above": "The 3 functionals span 0.27 eV (8% of rev-vdW-DF2's value), and agree on the sign.", "binding_energy": "The 3 functionals span 0.85 eV (27% of rev-vdW-DF2's value), and agree on the sign.", "top_over_the_free_atom": "The 3 functionals span 1.06 eV, and agree on the sign."}, "rates": {"about": "log₁₀ of the passages a second of an atom at the upper landing, by Arrhenius's law with an assumed, and not calculated, attempt frequency of 10¹³ per second. It leaves out getting away on the far side, and the atom's leaving by easier ways.", "at_100_C": {"rev-vdW-DF2": -30.2, "r²SCAN+rVV10": -33.9, "RPBE": -33.3, "spread_in_decades": 3.6}, "at_400_C": {"rev-vdW-DF2": -11.0, "r²SCAN+rVV10": -13.0, "RPBE": -12.7, "spread_in_decades": 2.0}}, "landing_from_above": {"height_A": 2.82, "nearest_neighbours_A": {"S": [2.38, 2.38, 2.38], "Ta": [2.83]}, "guest_hirshfeld_moment_muB": 0.0, "guest_bader_charge_e": 0.24, "largest_move_of_a_sheet_atom_A": 0.1, "cell_moment_muB": {"rev-vdW-DF2": 0.0, "r²SCAN+rVV10": 0.14, "RPBE": 0.0}, "work_function_of_the_upper_face_eV": 5.7}, "top_of_the_path": {"height_A": -0.12, "nearest_neighbours_A": {"S": [2.33, 2.34, 2.46, 2.63], "Ta": [2.54, 2.55, 2.8, 2.88]}, "guest_hirshfeld_moment_muB": 0.0, "guest_bader_charge_e": -0.19, "sheet_bonds_opened": ["S–Ta from 2.48 to 4.39 Å", "S–Ta from 2.48 to 4.14 Å"], "largest_move_of_a_sheet_atom_A": 1.34, "cell_moment_muB": {"rev-vdW-DF2": 0.0, "r²SCAN+rVV10": 0.33, "RPBE": 0.0}, "work_function_of_the_upper_face_eV": 5.79, "energy_of_bending_the_sheet_alone_eV": 4.38}, "path": {"about": "From above to below, in rev-vdW-DF2, without the finer mesh. Energies count from the landing from above, and the images' include the smearing's entropy.", "steps": [{"minimum_eV": 0.0, "height_A": 2.82, "nearest_neighbours_A": {"S": [2.38, 2.38, 2.38], "Ta": [2.83]}}, {"hop": "not climbed, as it looked far lower than the highest"}, {"minimum_eV": 0.45, "height_A": 2.36, "nearest_neighbours_A": {"S": [2.3, 2.3, 2.31], "Ta": [3.0, 3.0, 3.01]}}, {"hop": "climbed", "top_eV": 3.22, "images_height_A": [2.37, 1.98, 1.59, 0.79, -0.12, -0.89, -1.59, -2.2, -2.82], "images_eV": [0.45, 0.85, 1.08, 2.45, 3.24, 2.17, 1.14, 0.75, 0.0], "images_cell_moment_muB": [0, 0, 0, 0, 0, 0, 0, 0, 0]}, {"minimum_eV": 0.0, "height_A": -2.82, "nearest_neighbours_A": {"S": [2.38, 2.38, 2.38], "Ta": [2.83]}}], "higher_paths_tops_eV": [3.26, 3.4]}, "structures": {"about": "Cartesian positions in Å, from rev-vdW-DF2, of the guest and of 24 of the sheet's atoms about its way.", "cell": [[13.302, 0.0, 0.0], [-6.651, 11.52, 0.0], [0.0, 0.0, 17.0]], "empty": ["Ta 0.00 1.92 0.00", "S 1.66 0.96 1.57", "S 1.66 0.96 -1.57", "Ta -1.66 4.79 0.00", "S 0.00 3.84 1.57", "S 0.00 3.84 -1.57", "Ta 1.66 -0.96 0.00", "Ta 3.31 1.92 0.00", "Ta 1.65 4.79 0.00", "S 3.32 3.84 -1.56", "S -4.99 0.96 1.57", "S -4.99 0.96 -1.57", "Ta -4.98 -0.96 0.00", "S -3.33 -1.92 1.57", "S -3.33 -1.92 -1.57", "Ta -3.33 1.92 0.00", "S -1.66 0.96 1.57", "S -1.66 0.96 -1.57", "S -3.32 3.84 1.57", "S -3.32 3.84 -1.57", "Ta -0.01 -3.83 0.00", "Ta -1.67 -0.96 0.00", "S 0.00 -1.92 1.57", "S 0.00 -1.92 -1.57"], "landing_from_above": ["Pd 0.00 1.92 2.83", "Ta 0.00 1.93 0.00", "S 1.74 0.91 1.55", "S 1.67 0.95 -1.53", "Ta -1.73 4.78 0.00", "S 0.00 3.94 1.56", "S 0.00 3.86 -1.53", "Ta 1.62 -1.00 0.00", "Ta 3.34 1.99 0.00", "Ta 1.72 4.78 0.00", "S 3.33 3.84 -1.60", "S -5.00 0.96 1.55", "S -4.99 0.96 -1.55", "Ta -4.99 -0.96 0.00", "S -3.33 -1.94 1.55", "S -3.33 -1.92 -1.55", "Ta -3.34 1.99 0.00", "S -1.74 0.92 1.55", "S -1.67 0.95 -1.53", "S -3.35 3.85 1.60", "S -3.33 3.84 -1.61", "Ta 0.00 -3.84 -0.01", "Ta -1.62 -1.00 0.01", "S 0.00 -1.95 1.60", "S 0.00 -1.93 -1.60"], "top_of_the_path": ["Pd -1.56 2.01 -0.11", "Ta 0.65 2.09 1.16", "S 2.17 0.70 2.17", "S 1.54 1.03 -0.94", "Ta -1.68 4.89 -0.01", "S 0.03 4.19 2.01", "S 0.02 3.61 -1.13", "Ta 1.76 -1.05 0.27", "Ta 3.49 1.95 0.25", "Ta 1.74 4.84 0.25", "S 3.24 3.81 -1.39", "S -4.86 1.02 0.99", "S -5.49 0.73 -2.12", "Ta -5.09 -1.04 -0.25", "S -3.36 -1.80 1.43", "S -3.33 -1.99 -1.63", "Ta -3.90 2.06 -1.09", "S -1.29 0.81 1.87", "S -2.07 0.75 -2.01", "S -3.34 3.54 1.08", "S -3.37 4.17 -2.01", "Ta 0.03 -3.84 -0.01", "Ta -1.68 -0.78 -0.03", "S -0.04 -1.98 1.61", "S 0.03 -1.79 -1.45"]}, "run_times": ["relaxation with rev-vdW-DF2 in our DFT code (3 atoms): 9 s on 8 vCPUs (AMD EPYC).", "starting structures, relaxed by the learned potential PET-MAD-S 1.6 (48 atoms): 29 s on 4 vCPUs (AMD EPYC).", "rev-vdW-DF2 relaxations in our DFT code, with searches for lower electronic states, 9 runs (48 to 49 atoms): 63 to 204 s each on 16 vCPUs (AMD EPYC).", "a search for resting places and paths, by the learned potential PET-MAD-S 1.6 (49 atoms): 792 s on 8 vCPUs (AMD EPYC).", "rev-vdW-DF2 climbing elastic band in our DFT code, with a search for lower electronic states at its top, 3 runs (49 atoms): 618 to 1,138 s each on 16 vCPUs (AMD EPYC).", "single points in our DFT code, with searches for lower electronic states, by rev-vdW-DF2, r²SCAN+rVV10, RPBE, 4 runs (1 to 49 atoms): 136 to 2,474 s each on 16 vCPUs (AMD EPYC).", "single points in our DFT code, with searches for lower electronic states, by rev-vdW-DF2 (48 atoms): 95 s on 16 vCPUs (AMD EPYC).", "rev-vdW-DF2 relaxation of the solid metal in our DFT code (1 atoms): 19 s on 8 vCPUs (AMD EPYC)."]}